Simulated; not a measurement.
{"formula": "Na3Mn2CrTe6", "space_group": "C2/m", "property": "band gap", "method": {"name": "HSE06, without phonons or spin–orbit coupling", "program": "dft", "known_error": "In our tests HSE06 and r²SCAN disagreed on which magnets are half-metals, as on Co₂MnSi and Co₂FeSi, and we have no test of one spin's gap against measurement."}, "notes": ["HSE06 exaggerates a metal's splitting of the spins, and can make a half-metal of one that really has no such gap, or no moments.", "The calculation keeps the crystal's symmetry, so it could miss a gap that needs orbitals or charges to order, or atoms to pair.", "The remaining notes are on the crystal's structure and ground state.", "r²SCAN+rVV10 can give a metal moments that are too large, or that the real one lacks, and can choose the wrong order."], "structure": {"cell": {"a": 7.033, "b": 12.182, "c": 7.755, "beta": 107.62}, "sites": [["Na", "2a", 0, 0, 0], ["Na", "4g", 0, 0.3303, 0], ["Mn", "4h", 0, 0.1662, 0.5], ["Cr", "2d", 0, 0.5, 0.5], ["Te", "4i", 0.2431, 0, 0.7075], ["Te", "8j", 0.2321, 0.3368, 0.7072]], "relaxed_in": "r²SCAN+rVV10", "starting_structure": "a calculated one from the Alexandria database"}, "values": {"band_gap_eV": 0.0, "gap_of_one_spin_eV": 2.06}, "ground_state": {"method": "r²SCAN+rVV10", "program": "dft", "energy_above_hull_meV_per_atom": 25, "band_gap_eV": 0.0, "band_gap_with_spin_orbit_eV": 0.0, "magnetic_order": "ferromagnetic"}, "notes_on_the_results": {"notes": ["It is a half-metal in HSE06: the minority spin has a gap of 2.06 eV, with the Fermi level about 0.2 eV above the gap's lower edge.", "In r²SCAN+rVV10 it isn't a half-metal."]}, "run_times": {"this_property": ["HSE06 single point with band energies (12 atoms, 48 k-points, bands at 11 k-points, spin-polarised): 2.2 min on 16 vCPUs (Intel Xeon).", "HSE06 single point with band energies (12 atoms, 48 k-points, bands at 11 k-points, spin-polarised): 47 s on 32 vCPUs (Intel Xeon).", "PBEsol+U single point, 6 runs (12 atoms, 8 k-points, spin-polarised): 9 to 16 s each on 4 vCPUs (Intel Xeon), summing to 71 s.", "PBEsol+U search for the lowest filling of the orbitals (12 atoms, 8 k-points, spin-polarised, light settings): 2.0 min on 4 vCPUs (Intel Xeon).", "Together these used 74 vCPU-minutes."]}}